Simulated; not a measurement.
{"formula": "La2HgO2S2", "space_group": "P4_2/nmc", "property": "spin–orbit splittings at the band edges", "method": {"name": "r²SCAN with spin–orbit coupling", "program": "dft", "known_error": "In our tests on 11 semiconductors with no atom heavier than tellurium, r²SCAN's split-off energies were typically 5% under the measured ones (in Carrier and Wei, arXiv:cond-mat/0403409), while its gaps are usually too narrow, and its spin splittings have had only one test against measurement (Sakano et al., arXiv:1205.3005)."}, "notes": ["The bands, and so the gap, were made self-consistent with spin–orbit coupling, with no atom moved.", "The crystal has an inversion, which with time reversal keeps every level twofold, so no band's spins are split.", "The remaining notes are on the crystal's structure and ground state.", "The gap in r²SCAN is typically 20 to 30% too narrow, by our tests."], "values": {"r²SCAN_gap_without_the_coupling_eV": 2.03, "r²SCAN_gap_with_the_coupling_eV": 2.01, "valence_top_at": "Γ", "conduction_bottom_at": "Γ", "valence_spin_splitting_meV": 0, "valence_spin_splitting_coefficient_α_eV_Å": 0, "conduction_spin_splitting_meV": 0, "conduction_spin_splitting_coefficient_α_eV_Å": 0}, "structure": {"origin_choice": 2, "cell": {"a": 4.024, "c": 17.957}, "sites": [["La", "4d", 0.25, 0.25, 0.0696], ["Hg", "2a", 0.75, 0.25, 0.75], ["O", "4c", 0.75, 0.25, 0.5015], ["S", "4d", 0.25, 0.25, 0.3413]], "relaxed_in": "r²SCAN", "starting_structure": "a calculated one, made by putting other elements into a structure from the Materials Project or the Crystallography Open Database and relaxing it with the learned potential PET-OMat"}, "ground_state": {"method": "r²SCAN", "program": "dft", "energy_above_hull_meV_per_atom": 22, "magnetic_order": "none"}, "notes_on_the_results": {"notes": ["Without the coupling, neither edge is a threefold level that lies clear of the other bands, so no split-off energy is given."]}, "run_times": {"this_property": ["r²SCAN+SOC single point with band energies (14 atoms, 32 k-points, with a search for the band edges over many further k-points): 16 s on 16 vCPUs (Intel Xeon)."]}}